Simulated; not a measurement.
{"formula": "Rb2K2HgSb2", "space_group": "R-3m", "property": "electric field gradients and quadrupole couplings", "method": {"name": "r²SCAN+rVV10", "program": "dft", "known_error": "These runs use's own PAW data, which differ from the ground state's."}, "notes": ["The gradients are for atoms at rest. Vzz is the tensor's principal value of largest size. A coupling is the size of eQVzz/h, for the isotope's tabulated quadrupole moment Q (Stone, IAEA, INDC(NDS)-0833, 2021).", "Spin–orbit coupling is left out, which can move the gradients at and beside Hg and Sb. In our tests it moved some heavy elements' by next to nothing, and Bi's in Bi₂Se₃ by over half.", "We haven't compared a gradient at Hg with measurement, so the known error doesn't cover it.", "The remaining notes are on the crystal's structure and ground state.", "Without spin–orbit coupling, a narrow gap in r²SCAN+rVV10 of a compound of Sb, Te, Hg or Tl can be too wide as well as too narrow."], "values": {"sites": {"Rb": {"Vzz_1e21_V_per_m2": 5.72, "asymmetry": 0.0, "isotope": "87Rb", "quadrupole_coupling_size_MHz": 18.5, "highest_NQR_line_MHz": 9.24}, "K": {"Vzz_1e21_V_per_m2": 0.65, "asymmetry": 0.0, "isotope": "39K", "quadrupole_coupling_size_MHz": 0.946, "highest_NQR_line_MHz": 0.473}, "Hg": {"Vzz_1e21_V_per_m2": -65.9, "asymmetry": 0.0, "Vzz_axis": "along c (towards a neighbouring Sb)", "isotope": "201Hg", "quadrupole_coupling_size_MHz": 617, "highest_NQR_line_MHz": 308}, "Sb": {"Vzz_1e21_V_per_m2": 24.3, "asymmetry": 0.0, "isotope": "121Sb", "quadrupole_coupling_size_MHz": 318, "highest_NQR_line_MHz": 95.5}}}, "structure": {"cell": {"a": 6.111, "c": 29.489}, "sites": [["Rb", "6c", 0, 0, 0.3818], ["K", "6c", 0, 0, 0.208], ["Hg", "3a", 0, 0, 0], ["Sb", "6c", 0, 0, 0.0902]], "relaxed_in": "r²SCAN+rVV10", "starting_structure": "a calculated one from the Open Quantum Materials Database"}, "ground_state": {"method": "r²SCAN+rVV10", "program": "dft", "energy_above_hull_meV_per_atom": 0, "magnetic_order": "none"}, "run_times": {"this_property": ["r²SCAN+rVV10 single point with electric field gradients (7 atoms, 108 k-points): 24 s on 4 vCPUs (Intel Xeon)."]}}